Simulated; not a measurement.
{"reaction": "[Zr(OH)₄(H₂O)₂] + NCS⁻ + H⁺ ⇌ [Zr(NCS)(OH)₃(H₂O)₂] + H₂O", "what": "Exchange of hydroxide, oxide or water for NCS⁻, and a proton, to give Zr(IV) with 1 × thiocyanate, at a net charge of 0", "ligand": {"name": "thiocyanate", "as_a_neutral_molecule": "HNCS", "SMILES_without_its_movable_protons,_and_with_its_donors_numbered": "[S-:1]C#[N:2]"}, "about": "An equilibrium in water at 25 °C and infinite dilution, of the sort that decides what wet etches, cleans and polishes dissolve and keep in solution. A complex here has one central atom, and is given in its lowest form found, with whatever number of bound waters that has. Ions and ligands are crossed to fill series, so many of these species would really precipitate, polymerise or react further, or form too slowly to be seen, and none of that is considered.", "series": ["Exchange of hydroxide, oxide or water for NCS⁻, and a proton, to give M(IV) with 1 × thiocyanate, at a net charge of 0", "Exchange of hydroxide, oxide or water for L, with a charge of −1, and a proton, to give Zr(IV) with 1 × L, at a net charge of 0", "Exchange of hydroxide, oxide or water for NCS⁻, and a proton, to give Zr(IV) with n × thiocyanate, at a net charge of 0", "Exchange of hydroxide, oxide or water for NCS⁻, and a proton, to give Zr(IV) with 1 × thiocyanate, at a net charge of q"], "method": {"solvent": "There are two models of the water, both inside a continuum. The fuller one gives each solute 12 explicit outer waters, beyond any that are bound to its centre. The other has no outer waters. The continuum has no hydrogen bonds, and hydrates small or highly charged ions too weakly, so without outer waters a reaction that neutralises charge is often too favourable by many powers of ten.", "structures": "The learned potential OrbMol-v2, with a cheap continuum and corrections from DFT, searched the number of bound waters, the donors, the protons' places, the shape and the conformation. The lowest forms were then relaxed in B3LYP-D4 by PySCF, in C-PCM water with SMD's radii, with def2-SVP on H to F, def2-TZVP on heavier atoms (less the main groups' f functions), and diffuse functions on N, chalcogens and halogens. They were ranked by their free energy in ωB97M-V, the main method, less 8 kJ/mol for each bound water, which is our estimate of its gain from outer waters. The lowest was given outer waters, as were any close second and any likely form with one or two more bound waters, which may last only among outer ones. The lowest of those was then taken, by that method and the potential's vibrations, or by DFT's own where those were in doubt. It's used in every method. The model with no outer waters uses the form from which that cluster was begun, which needn't be its own lowest. Except under its clusters, a species is described below as it is with no outer waters.", "outer_waters": "The learned potential searched about 250 arrangements of the outer waters on that form, and B3LYP-D4 relaxed the whole of the likeliest cluster in which the solute keeps its protons and ligands. Its vibrations are from one-sided differences of DFT's forces, less the potential's estimate of their anharmonic error. A solute X has the chemical potential of X(H₂O)₁₂, less that of (H₂O)₁₂ at a twelfth of the liquid's concentration. One minimum so stands for the liquid's many arrangements. Bound waters may come off as it relaxes, which leaves more than 12 outer ones, and those further ones are subtracted at water's own chemical potential. The solute's conformation isn't searched again among the waters, so it may keep an inner hydrogen bond that they would really open. A free ligand, or an ion with only water's ligands, usually has the mean of two or three independent searches. Any CCSD(T) value with outer waters is ωB97M-V's, plus what CCSD(T) changes in the reaction without them, in which each proton is for this counted as H₃O⁺ less H₂O. There is none if a species has another form among the waters.", "free_energies": "All methods share the terms for nuclear motion: a rigid rotor with B3LYP-D4's unscaled harmonic vibrations, from differences of its forces, with Grimme's free-rotor entropy for modes under about 100 cm⁻¹. Small imaginary wavenumbers, which waters' nearly free turns often give, count as real. The terms include the spin's multiplicity and the symmetry number, which for a complex and its clusters is that of its donors on the nearest ideal polyhedron, halved if it's chiral and its ligand isn't. A linear complex has the whole molecule's, if that is larger. Other forms, conformers and orbital degeneracy aren't counted. Solutes are at 1 mol/L, and water is the pure liquid.", "stand_ins": "So it searched again, with a closed-shell element standing in for the centre, for the outer waters of [Zr(OH)₄(H₂O)₂], and for the outer waters of [Zr(NCS)(OH)₃(H₂O)₂]. DFT relaxed both results with the real element, and the second was taken if it was clearly lower or a new form.", "energies": "Final energies are single points by PySCF, in the def2-TZVPD basis with density fitting, in SMD's continuum of water at 25 °C, with SMD18's radii for Br and I and at least 2 Å for each metal. Elements past Kr have def2's scalar-relativistic core potentials, and there is no other relativity, no spin–orbit coupling and no counterpoise correction. The second continuum is C-PCM, with 1.2 times the van der Waals radii (1.32 Å for H, and at least 2.4 Å for metals) and no surface tensions. The values in a vacuum are on the same structures. There most ions with two or more negative charges don't bind their last electrons, which only the basis holds in. CCSD(T) is a composite estimate of its basis limit in a vacuum, with ωB97M-V's solvation energy added: Hartree–Fock in quadruple zeta, MP2's correlation extrapolated from triple and quadruple zeta (both by PySCF), and Psi4's DLPNO-CCSD(T) less its local MP2 in triple zeta, with its normal cut-offs, but for a tight one on pairs and looser ones on triples. The bases are jun-cc-pV(n+d)Z for H, B to F and Al to Cl, cc-pwCVnZ for the d block, and aug-cc-pwCVnZ less its highest diffuse shell for the heavier p block, with core potentials from Cu on. The d block's outer cores and the heavier p block's d shells are correlated, and other cores are frozen. On 14 small reactions of ours, the local approximation was 0.014 eV (0.6% of their mean size) from canonical CCSD(T) on average, and at most 0.04 eV (3%), and bound every complex a little too weakly. ", "water": "With outer waters, a water molecule's chemical potential is the step from (H₂O)₁₂ to (H₂O)₁₃, by the means of about 16 searches of each. Without them, it's that of one molecule in the continuum, at 55.34 mol/L.", "protons": "With outer waters, the proton's chemical potential is calculated, as the step from (H₂O)₁₂ to H⁺(H₂O)₁₂. Without them it isn't calculated: its hydration free energy is −1112.5 kJ/mol, which Tissandier and colleagues derived from measurements (as given by Kelly, Cramer and Truhlar, J. Phys. Chem. B 111, 408).", "properties": "Charges, spins and Wiberg's bond orders are of ωB97M-V's orbitals in SMD, in intrinsic atomic orbitals that are built on the free atoms' Hartree–Fock orbitals. The frontier levels are that calculation's too, where the lowest empty one is often a diffuse state, and the dipole is about the centre of mass.", "tests": "Of 464 species that were searched again with twice the starts, 13 came out over 14 kJ/mol lower with outer waters, which is 2.5 powers of ten in a constant, and 13 as much higher. The largest fall was 25 kJ/mol. Of 925 searches of outer waters on ions that had several, 1 ended over 25 kJ/mol above their middle one, or the lower of two. Such a stray is left out, but wouldn't be noticed in a complex with a ligand, which nearly always has only one. In 189 reactions with no outer waters, ωB97M-V/def2-QZVPPD was 2.9 kJ/mol from the main method on average (4.2% of their free energies' mean size). In 189 reactions with no outer waters, ωB97M-V by Psi4 was 0.9 kJ/mol from the main method on average (1.3% of their free energies' mean size).", "runs": "The runs below include those on rival forms, whose warnings needn't apply to the forms that are used."}, "results": [{"model": "with 12 outer waters", "equation": "[Zr(OH)₄(H₂O)₂] + NCS⁻ + H⁺ ⇌ [Zr(NCS)(OH)₃(H₂O)₂] + H₂O", "known_error": "We found too few measured constants of this sort to check it. As a rough guide, this is the check of our binding constants. Against 553 binding constants that were measured, or follow from measured constants, ωB97M-V's values with 12 outer waters were 2.5 powers of ten off on average (50% of their mean size), with a mean error of +1.8.", "scatter": "Independent searches of one solute's outer waters scatter by about 6 kJ/mol, which here is a standard deviation of about 1.3 in the value.", "log₁₀ K of exchange": {"ωB97M-V": 5.1, "PBE0-D3(BJ)": 4.7, "r²SCAN-D4": 3.3, "CCSD(T)": 5.2}, "agreement": "The 4 methods agree in sign, and span 1.9, or 37% of ωB97M-V's value. They share the structures and the model of the water, whose errors aren't in that spread."}, {"model": "with no outer waters", "equation": "[Zr(OH)₄(H₂O)₂] + NCS⁻ + H⁺ ⇌ [Zr(NCS)(OH)₃(H₂O)₂] + H₂O", "known_error": "We found too few measured constants of this sort to check it. As a rough guide, this is the check of our binding constants. Against 553 binding constants that were measured, or follow from measured constants, ωB97M-V's values with no outer waters were 9.3 powers of ten off on average (185% of their mean size), with a mean error of +9.3.", "log₁₀ K of exchange": {"ωB97M-V": 7.6, "PBE0-D3(BJ)": 11.7, "r²SCAN-D4": 10.5, "LC-ωPBE-D3(BJ)": 11.1, "CCSD(T)": 9.4}, "agreement": "The 5 methods agree in sign, and span 4.1, or 54% of ωB97M-V's value. They share the structures and the model of the water, whose errors aren't in that spread.", "in_another_continuum": {"ωB97M-V in C-PCM": 6.2}}], "free_energy's_parts_kJ_per_mol": {"ωB97M-V energy in a vacuum": -1409.9, "ωB97M-V SMD solvation": 197.2, "the protons' cited hydration": 1112.5, "B3LYP-D4 nuclear motion, with spin and symmetry": 56.5, "total with no outer waters": -43.6, "ωB97M-V change to the model with outer waters": 14.6, "total with 12 outer waters": -29.0}, "second_search": {"about": "The species were searched again, with twice the starts and other random numbers, and their outer waters once more. The record's other values are the first search's.", "equation": "[Zr(OH)₄(H₂O)₂] + NCS⁻ + H⁺ ⇌ [Zr(NCS)(OH)₃(H₂O)₂] + H₂O", "ωB97M-V's log₁₀ K of exchange": {"with 12 outer waters": 3.0, "with no outer waters": 7.7}, "ωB97M-V_free_energy_above_the_first_search's_form_with_no_outer_waters_kJ_per_mol": {"[Zr(OH)₄(H₂O)₂]": -2.1, "NCS⁻": 0.0, "[Zr(NCS)(OH)₃(H₂O)₂]": -2.6}}, "species": [{"species": "[Zr(OH)₄(H₂O)₂]", "spin": "singlet", "coordination_number": 6, "shape": "distorted octahedral", "opposite_each_other": ["H₂O and OH", "H₂O and OH", "OH and OH"], "bonds_to_the_centre": [{"donor": "OH", "B3LYP-D4_lengths_Å": [2.015, 2.015, 2.033, 2.061], "ωB97M-V_bond_orders": [0.83, 0.83, 0.79, 0.7]}, {"donor": "H₂O", "B3LYP-D4_lengths_Å": [2.362, 2.386], "ωB97M-V_bond_orders": [0.27, 0.25]}], "ωB97M-V_charges_e": {"Zr": 1.71, "H₂O, on average": 0.15, "OH, on average": -0.51}, "most_positive_proton": {"on": "O", "ωB97M-V_charge_e": 0.434, "B3LYP-D4_bond_length_Å": 0.97}, "ωB97M-V_levels_eV": {"highest filled": -10.62, "lowest empty": 0.563}, "ωB97M-V_dipole_D": 12.21, "ωB97M-V_SMD_solvation_energy_kJ_per_mol": -176.8, "CCSD_T1_diagnostic": 0.0161, "B3LYP-D4_zero_point_energy_kJ_per_mol": 250.1, "symmetry_number": 2, "searched": {"relaxations by the learned potential": 264, "constitutions ranked by DFT": 14, "forms that DFT began to relax": 6}, "other_forms": [{"form": "[Zr(OH)₄(H₂O)]", "spin": "singlet", "shape": "trigonal bipyramidal", "donors": {"OH": 4, "H₂O": 1}, "free_energy_above_it_with_no_outer_waters_kJ_per_mol": {"ωB97M-V": 7.4, "PBE0-D3(BJ)": 0.7, "r²SCAN-D4": 7.3, "LC-ωPBE-D3(BJ)": 3.1}}, {"form": "[Zr(OH)₄(H₂O)₃]", "spin": "singlet", "shape": "capped octahedral", "donors": {"H₂O": 3, "OH": 4}, "free_energy_above_it_with_no_outer_waters_kJ_per_mol": {"ωB97M-V": 27.1, "PBE0-D3(BJ)": 32.0, "r²SCAN-D4": 24.3, "LC-ωPBE-D3(BJ)": 34.2}}], "its_clusters_with_outer_waters": [{"hydrogen_bonds_given_to_the_outer_waters": 7, "hydrogen_bonds_taken_from_them": 5, "ωB97M-V_charge_on_them_e": 0.01, "B3LYP-D4_bonds_to_the_centre_Å": {"OH": [2.018, 2.043, 2.054, 2.1], "H₂O": [2.294, 2.315]}, "ωB97M-V_chemical_potential_less_that_with_no_outer_waters_kJ_per_mol": -18.4}, {"hydrogen_bonds_given_to_the_outer_waters": 7, "hydrogen_bonds_taken_from_them": 4, "ωB97M-V_charge_on_them_e": 0.1, "B3LYP-D4_bonds_to_the_centre_Å": {"OH": [2.018, 2.028, 2.04, 2.074], "H₂O": [2.307, 2.366]}, "ωB97M-V_chemical_potential_less_that_with_no_outer_waters_kJ_per_mol": -4.7}, {"hydrogen_bonds_given_to_the_outer_waters": 8, "hydrogen_bonds_taken_from_them": 7, "ωB97M-V_charge_on_them_e": -0.05, "B3LYP-D4_bonds_to_the_centre_Å": {"OH": [2.003, 2.031, 2.077, 2.115], "H₂O": [2.304, 2.339]}, "ωB97M-V_chemical_potential_less_that_with_no_outer_waters_kJ_per_mol": -9.5}]}, {"species": "NCS⁻", "spin": "singlet", "ωB97M-V_most_negative_donor's_charge_e": -0.61, "ωB97M-V_levels_eV": {"highest filled": -8.146, "lowest empty": 1.09}, "ωB97M-V_dipole_D": 2.58, "ωB97M-V_SMD_solvation_energy_kJ_per_mol": -224.2, "CCSD_T1_diagnostic": 0.0158, "B3LYP-D4_zero_point_energy_kJ_per_mol": 22.8, "symmetry_number": 1, "searched": {"relaxations by the learned potential": 88, "constitutions ranked by DFT": 1, "forms that DFT began to relax": 1}, "its_clusters_with_outer_waters": [{"hydrogen_bonds_given_to_the_outer_waters": 0, "hydrogen_bonds_taken_from_them": 6, "ωB97M-V_charge_on_them_e": -0.23, "ωB97M-V_chemical_potential_less_that_with_no_outer_waters_kJ_per_mol": -6.0}, {"hydrogen_bonds_given_to_the_outer_waters": 0, "hydrogen_bonds_taken_from_them": 4, "ωB97M-V_charge_on_them_e": -0.2, "ωB97M-V_chemical_potential_less_that_with_no_outer_waters_kJ_per_mol": -6.0}, {"hydrogen_bonds_given_to_the_outer_waters": 0, "hydrogen_bonds_taken_from_them": 4, "ωB97M-V_charge_on_them_e": -0.2, "ωB97M-V_chemical_potential_less_that_with_no_outer_waters_kJ_per_mol": -1.1}]}, {"species": "[Zr(NCS)(OH)₃(H₂O)₂]", "spin": "singlet", "coordination_number": 6, "shape": "distorted octahedral", "opposite_each_other": ["H₂O and OH", "H₂O and OH", "N of NCS and OH"], "bonds_to_the_centre": [{"donor": "N of NCS", "B3LYP-D4_lengths_Å": [2.227], "ωB97M-V_bond_orders": [0.47]}, {"donor": "OH", "B3LYP-D4_lengths_Å": [1.988, 1.989, 2.003], "ωB97M-V_bond_orders": [0.9, 0.9, 0.84]}, {"donor": "H₂O", "B3LYP-D4_lengths_Å": [2.345, 2.346], "ωB97M-V_bond_orders": [0.28, 0.28]}], "ωB97M-V_charges_e": {"Zr": 1.68, "NCS": -0.68, "OH, on average": -0.45, "H₂O, on average": 0.17}, "most_positive_proton": {"on": "O", "ωB97M-V_charge_e": 0.438, "B3LYP-D4_bond_length_Å": 0.971}, "ωB97M-V_levels_eV": {"highest filled": -8.899, "lowest empty": 0.521}, "ωB97M-V_dipole_D": 14.63, "ωB97M-V_SMD_solvation_energy_kJ_per_mol": -173.0, "CCSD_T1_diagnostic": 0.017, "B3LYP-D4_zero_point_energy_kJ_per_mol": 245.0, "symmetry_number": 1, "searched": {"relaxations by the learned potential": 176, "constitutions ranked by DFT": 19, "forms that DFT began to relax": 9}, "other_forms": [{"form": "[Zr(NCS)(OH)₃(H₂O)₃]", "spin": "singlet", "shape": "capped octahedral", "donors": {"N of NCS": 1, "H₂O": 3, "OH": 3}, "free_energy_above_it_with_no_outer_waters_kJ_per_mol": {"ωB97M-V": 29.7, "PBE0-D3(BJ)": 36.7, "r²SCAN-D4": 30.1, "LC-ωPBE-D3(BJ)": 36.3}}], "B3LYP-D4_harmonic_wavenumbers_cm⁻¹": "28 35 48 77 101 104 124 139 140 160 161 167 172 188 191 213 227 236 268 292 308 325 328 350 496 499 510 533 562 574 612 877 1562 1567 2107 3750 3752 3828 3829 3837 3841 3845", "B3LYP-D4_atoms_Å": "Zr 0.000 0.000 0.000; S 0.033 4.347 -2.520; C 0.045 2.961 -1.695; N 0.058 1.943 -1.086; O 0.325 0.792 1.795; O -2.237 0.703 0.083; O -0.818 -1.771 0.453; O 1.878 -0.499 -0.427; O -0.636 -0.610 -2.173; H -0.269 1.127 2.480; H -2.545 1.440 -0.469; H -2.937 0.031 0.056; H -1.601 -2.234 0.128; H 2.251 -1.043 -1.133; H -0.869 0.070 -2.825; H -1.295 -1.317 -2.270", "its_clusters_with_outer_waters": [{"hydrogen_bonds_given_to_the_outer_waters": 6, "hydrogen_bonds_taken_from_them": 5, "ωB97M-V_charge_on_them_e": 0.19, "B3LYP-D4_bonds_to_the_centre_Å": {"N of NCS": [2.239], "OH": [1.973, 1.997, 2.065], "H₂O": [2.3, 2.331]}, "ωB97M-V_chemical_potential_less_that_with_no_outer_waters_kJ_per_mol": -2.6}], "the_first_cluster's_B3LYP-D4_atoms_Å": "Zr 0.000 0.000 0.000; S 1.430 3.745 -3.049; C 0.921 2.530 -2.107; N 0.545 1.644 -1.419; O 0.970 0.856 1.490; O -1.865 1.315 0.287; O -1.142 -1.364 1.050; O 1.444 -1.252 -0.582; O -1.223 -0.677 -1.865; H 0.738 0.973 2.439; H -2.060 2.113 -0.295; H -2.718 0.805 0.309; H -2.091 -1.220 1.180; H 1.309 -1.943 -1.256; H -1.347 -0.105 -2.677; H -2.085 -1.137 -1.711; O -0.346 -1.731 3.633; H -1.077 -2.186 4.077; H -0.634 -1.642 2.687; O -4.176 -0.066 0.251; H -4.009 -0.894 -0.266; H -4.588 -0.342 1.084; O -2.690 3.357 -1.148; H -3.616 3.019 -1.193; H -2.383 3.396 -2.084; O -2.058 2.330 2.908; H -1.987 1.988 1.988; H -2.965 2.123 3.181; O 0.045 0.979 4.117; H -0.157 0.017 4.058; H -0.769 1.432 3.794; O -1.543 0.721 -4.093; H -1.681 1.698 -4.005; H -2.312 0.398 -4.586; O -1.801 3.413 -3.759; H -0.884 3.749 -3.754; H -2.294 3.957 -4.421; O -3.441 -2.164 -1.291; H -2.866 -2.891 -0.932; H -3.982 -2.555 -1.993; O 0.168 -3.050 -2.431; H -0.343 -2.212 -2.474; H 0.238 -3.369 -3.343; O -5.192 2.170 -1.049; H -5.560 1.915 -1.909; H -4.916 1.323 -0.627; O -3.191 4.913 -5.584; H -3.526 4.382 -6.324; H -3.984 5.318 -5.198; O -1.506 -3.762 -0.249; H -1.270 -2.961 0.282; H -0.898 -3.719 -1.017"}], "run_times": ["a search by a learned potential (OrbMol-v2, with a cheap continuum), with single points by B3LYP-D4 in C-PCM water in PySCF, 3 runs (3 to 21 atoms): 18 to 189 s each on 8 vCPUs (AMD EPYC).", "relaxation of the likeliest forms by B3LYP-D4 in C-PCM water, in PySCF, 4 runs (18 to 22 atoms): 296 to 972 s each on 8 vCPUs (AMD EPYC, Intel Xeon).", "a search by a learned potential (OrbMol-v2, with a cheap continuum), with single points and forces by B3LYP-D4 in C-PCM water in PySCF, 3 runs (3 to 22 atoms): 22 to 519 s each on 8 vCPUs (AMD EPYC, Intel Xeon).", "relaxation of the likeliest forms by B3LYP-D4 in C-PCM water, in PySCF, 3 runs (3 atoms): 17 to 25 s each on 4 vCPUs (AMD EPYC).", "vibrations by B3LYP-D4 in C-PCM water, in PySCF, 5 runs (3 to 12 atoms): 5 to 305 s each on 4 vCPUs (AMD EPYC, Intel Xeon).", "def2-TZVPD single points in PySCF, in four functionals in SMD water, and in ωB97M-V also in C-PCM and a vacuum, 19 runs (3 to 19 atoms): 11 to 900 s each on 4 vCPUs (AMD EPYC, Intel Xeon).", "vibrations by B3LYP-D4 in C-PCM water, in PySCF, 8 runs (15 to 19 atoms): 188 to 418 s each on 16 vCPUs (AMD EPYC, Intel Xeon).", "a search for forms with more bound waters by a learned potential (OrbMol-v2, with a cheap continuum), with single points by B3LYP-D4 in C-PCM water in PySCF, 4 runs (21 to 22 atoms): 78 to 133 s each on 8 vCPUs (AMD EPYC, Intel Xeon).", "a search of outer waters by a learned potential (OrbMol-v2, with a cheap continuum), 10 runs (39 to 52 atoms): 402 to 1,277 s each on 32 vCPUs (AMD EPYC, Intel Xeon).", "relaxation with outer waters by B3LYP-D4 in C-PCM water, in PySCF, 16 runs (39 to 52 atoms): 302 to 1,278 s each on 16 vCPUs (AMD EPYC, Intel Xeon).", "a search of outer waters by a learned potential (OrbMol-v2, with a cheap continuum), with a closed-shell stand-in for the centre, 6 runs (51 to 52 atoms): 748 to 1,561 s each on 32 vCPUs (AMD EPYC, Intel Xeon).", "vibrations with outer waters by B3LYP-D4 in C-PCM water, in PySCF, 16 runs (39 to 52 atoms): 710 to 2,841 s each on 32 vCPUs (AMD EPYC, Intel Xeon).", "def2-TZVPD single points in PySCF, in three functionals in SMD water, 6 runs (51 to 52 atoms): 867 to 1,474 s each on 16 vCPUs (AMD EPYC, Intel Xeon).", "def2-TZVPD single points in PySCF, in three functionals in SMD water, 4 runs (39 atoms): 801 to 912 s each on 8 vCPUs (AMD EPYC).", "a search by a learned potential (OrbMol-v2, with a cheap continuum), with single points and forces by B3LYP-D4 in C-PCM water in PySCF, 2 runs (21 to 22 atoms): 174 to 390 s each on 16 vCPUs (AMD EPYC, Intel Xeon)."]}